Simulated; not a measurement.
{"formula": "BaMgF4", "space_group": "Cmc2_1", "property": "the elastic constants, and the bulk, shear and Young's moduli", "method": {"name": "small strains, starting from the crystal as relaxed in revPBE", "program": "our DFT code", "run_in": "revPBE", "as_run": ["Our DFT code strained the relaxed crystal, in revPBE."], "by_quantity": ["bulk modulus: revPBE, Hill's mean"], "in_general": "The cell is strained slightly along each independent direction, its atoms are relaxed, and the elastic constants are read from the stresses, in the ground state's own method and magnetic order. The moduli are Hill's means for a dense polycrystal at 0 K. They say how a perfect crystal gives at first, and nothing of when it yields or breaks. Our DFT code, VASP or ABINIT gives the forces and stresses, and our own scripts fit the constants to them. Outside our DFT code they also relax the atoms, and they correct VASP's stress for its cutoff."}, "notes": ["Our DFT code strained the relaxed crystal, in revPBE."], "values": {"bulk_modulus_in_GPa": 52, "shear_modulus_in_GPa": 25, "Young's_modulus_in_GPa": 65}, "structure": {"cell": {"a": 4.187, "b": 15.26, "c": 5.992}, "sites": [["Ba", "4a", 0, 0.1526, 0], ["Mg", "4a", 0, 0.4175, 0.045], ["F", "4a", 0, 0.0802, 0.5632], ["F", "4a", 0, 0.3048, 0.2305], ["F", "4a", 0, 0.3422, 0.7724], ["F", "4a", 0, 0.4716, 0.3655]], "relaxed_in": "revPBE", "starting_structure": "a measured one from the Crystallography Open Database"}, "notes_on_the_results": {"notes": ["Elastic constants in GPa (atoms relaxed under strains of about 1%, x along a and y in the plane of a and b): C₁₁ = 110, C₁₂ = 29.4, C₁₃ = 55.4, C₂₂ = 64.8, C₂₃ = 28.4, C₃₃ = 86.3, C₄₄ = 15.4, C₅₅ = 45.4, C₆₆ = 25.8.", "A polycrystal, by Hill's mean: bulk modulus 51.6 GPa, shear modulus 25.3 GPa, Young's modulus 65.2 GPa, Poisson's ratio 0.29."]}, "run_times": {"this_calculation": ["Our DFT code, revPBE relaxation in a fixed cell for the elastic constants, 6 runs (12 atoms, 135 k-points, 6 steps): 14 to 33 s each on 16 vCPUs, summing to 2.0 min.", "Our DFT code, revPBE relaxation in a fixed cell for the elastic constants (12 atoms, 135 k-points, 1 step): 12 s on 4 vCPUs (AMD EPYC).", "Together these used 33 vCPU-minutes."]}}